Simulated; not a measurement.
{"formula": "Eu2Co3O8", "space_group": "C2/m", "property": "orbital make-up of the electronic states", "method": {"name": "r²SCAN+U (U = 2.3 eV on Co), with Löwdin's projections of the states", "program": "our DFT code", "known_error": "In our tests on eleven compounds of Cr to Ni, VASP's U, which acts on other orbitals than our DFT code's, gave the d states 1 to 9 points more of the valence edge, in one made the lowest empty state another band's, and moved the d states' centre up by up to 0.4 eV and the anion's p down by up to 0.6 in the five where those were compared, while another choice of orbitals often changes a share by 10 to 60% of itself."}, "notes": ["Our DFT code projects the states on free atoms' orbitals, made orthogonal by Löwdin's method, and our own script averages over energy, so counts and shares are approximate.", "A shell's centre is the mean energy of the middle 80% of its filled states, over all its element's atoms, and its marks are the means around their 10% and 90% points. Its count includes its share of the bonds, so a formally empty shell has one too.", "What a shell has below the lowest energy that is counted, as in the 2s bands of N, O and F, is left out, so its count can be short.", "Energies are from the valence-band top, and states are counted down to −12 eV. A shell may have gaps between its marks, so its centre is a mean and needn't be a level. Weight in a distant band can pull a mark far out, and the centre too.", "The U lowers the filled states of the shell that it acts on and raises the empty ones, so these figures depend on its size.", "The shares of the highest filled and the lowest empty state are means over any states that are degenerate with them. Those within 0.3 eV can differ, since a flatter band nearby can outweigh that state.", "The rest of the states lies in shells that aren't named, such as most elements' outer s, or in no orbital, as between the atoms. Most metals' empty p shells aren't projected on, so their neighbours' counts and shares take in part of that weight.", "The d shell of Eu is wide enough to take in part of the neighbours' states, so its weight in the filled states can be too high.", "These states are calculated without spin–orbit coupling, which would split Eu 4f.", "The remaining notes are on the crystal's structure and ground state.", "r²SCAN puts Eu's filled 4f levels too high, which narrows the gap of a compound of divalent Eu or closes it, and its volume can be 5% too small. It also binds trivalent Eu too weakly, by about 0.6 eV for each Eu atom beyond its usual error, in our test against measurement.", "Beside the open 4f shell of trivalent Ce, Eu or Yb, the gap in r²SCAN+U usually opens at the 4f levels, and was 4 to 8 times too narrow in our tests on five oxides.", "r²SCAN+U can choose the wrong magnetic order, or give one to a crystal that really has none."], "caution": "The crystal's structure or ground state is in some doubt; see the notes after the results.", "values": {"filled_shells": {"Eu 5d": {"electrons_per_atom": 1.1, "centre_eV": -3.4, "lower_mark_eV": -5.5, "upper_mark_eV": -0.9}, "Eu 4f": {"electrons_per_atom": 6.3, "centre_eV": -0.66, "lower_mark_eV": -1.8, "upper_mark_eV": -0.1}, "Co 3d": {"electrons_per_atom": 7.1, "centre_eV": -2.71, "lower_mark_eV": -5.5, "upper_mark_eV": -0.6}, "O 2p": {"electrons_per_atom": 4.9, "centre_eV": -3.06, "lower_mark_eV": -5.4, "upper_mark_eV": -0.8}}, "shares_within_0.3_eV_of_the_valence_band_top_percent": {"Eu 4f": 56, "O 2p": 25, "Co 3d": 16, "Eu 5d": 1, "the rest": 2}, "shares_within_0.3_eV_of_the_conduction_band_bottom_percent": {"Eu 4f": 76, "O 2p": 16, "Co 3d": 6, "Eu 5d": 1, "the rest": 2}, "shares_of_the_highest_filled_state_percent": {"Eu 4f": 58, "O 2p": 23, "Co 3d": 16, "Eu 5d": 2, "the rest": 2}, "shares_of_the_lowest_empty_state_percent": {"Eu 4f": 83, "O 2p": 9, "Co 3d": 5, "the rest": 2}}, "structure": {"cell": {"a": 10.901, "b": 5.83, "c": 4.959, "beta": 109.71}, "sites": [["Eu", "4i", 0.2788, 0, 0.8167], ["Co", "2a", 0, 0, 0], ["Co", "4h", 0, 0.2512, 0.5], ["O", "4i", 0.0956, 0, 0.4024], ["O", "4i", 0.3954, 0, 0.5389], ["O", "8j", 0.1011, 0.2192, 0.898]], "relaxed_in": "r²SCAN+U (U = 2.3 eV on Co)", "starting_structure": "a guess, made by putting other elements into another crystal's structure, and relaxing or resizing it with learned potentials"}, "ground_state": {"method": "r²SCAN+U", "program": "our DFT code", "energy_above_hull_meV_per_atom": 70, "magnetic_order": "antiferromagnetic", "kind_of_order_is_decided_in_this_method": false}, "notes_on_the_results": {"notes": ["The remaining notes are on the crystal's structure and ground state.", "Its Eu has a moment of about 6 μB, which marks it as trivalent, or nearly so. The real trivalent ion has no moment in its ground state, since its orbital moment, which is left out here, cancels its spin. r²SCAN+U also puts its one empty majority-spin 4f level at or just above the Fermi level, which closes any real gap or makes it far too narrow.", "The magnetic order is undecided, since the lowest states are too close to rank with confidence.", "The gap depends on the order: in r²SCAN+U and on the same k-points, another state, with a net moment of 13.0 μB per formula unit, has a gap that is 0.22 eV narrower.", "The electrons with a U may settle in several states, and this is the lowest that a search found in this cell."]}, "run_times": {"this_property": ["Our DFT code, r²SCAN+U single point with density of states (26 atoms, 6×6×6 k-mesh, 11×11×11 k-mesh for the density of states, spin-polarised): 11 min on 32 vCPUs (Intel Xeon)."]}}